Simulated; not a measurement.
{"formula": "CaGe(BO3)2", "space_group": "R-3", "property": "point defect", "of": {"defect": "B vacancy"}, "method": {"name": "r²SCAN supercell at one k-point, searched from several starting structures in PBEsol, corrected for its size, and set against HSE06's band edges", "program": "VASP 6.6.1, with our DFT code for the band edges and the permittivity, our DFT code for the search for higher spins, and pydefect 0.10.1 for the correction"}, "notes": ["Charges from +3 to −3 were calculated, in a supercell of 110 atoms whose images lie 10.8 Å apart. There, at one mean-value k-point, away from Γ, VASP relaxed 36 defect structures with PBEsol, and then, with r²SCAN, the best at each charge that the defect held. A relaxation stops, often at its first step in the second functional, once it is predicted to gain under 4 meV more in the first or 8 meV in the second, and that gain is counted. One that runs out of steps may have up to 50 meV left. The size correction (after Kumagai and Oba) uses a static permittivity of 7.5 to 9.4 by axis.", "At a charge of −1 or above, the vacancy's holes can bond the anions around it in many ways. So further starting structures brought those anions together, or moved one towards the empty site. The most promising new structures, if any, were also relaxed in r²SCAN, and count where it finds them clearly lower. A still lower one isn't ruled out.", "The remaining notes are on the crystal's structure and ground state.", "The gap in r²SCAN is typically 20 to 30% too narrow, by our tests."], "caution": "Some of these results are doubtful; see the notes after them.", "values": {"host_band_gap_eV": 6.7, "stable_charges": [2, 1, -1, -2, -3], "further_charges_may_be_stable": true, "transition_levels": [{"charges": "+2/+1", "above_valence_band_eV": 1.25, "below_conduction_band_eV": 5.46}, {"charges": "+1/-1", "above_valence_band_eV": 2.94, "below_conduction_band_eV": 3.76}, {"charges": "-1/-2", "above_valence_band_eV": 3.53, "below_conduction_band_eV": 3.17}, {"charges": "-2/-3", "above_valence_band_eV": 4.03, "below_conduction_band_eV": 2.67}], "formation_energy_with_fermi_level_at_valence_band_top_eV": {"+2": 0.69, "+1": 1.94, "0": 5.15, "-1": 7.81, "-2": 11.34, "-3": 15.37}, "formation_energy_with_fermi_level_in_mid_gap_eV": 4.46, "growth_for_these_energies": {"favours_the_defect": "most", "chemical_potentials_from_elements_at_0_K_eV": {"B": -4.89}, "in_equilibrium_with": ["the phases into which the crystal would decompose, in its place", "O₂ gas at 1000 K and 1 bar", "solid GeO₂ from the Materials Project", "solid Ca₂B₆O₁₁ from the Materials Project", "solid Ca₁₀Ge₁₆B₆O₅₁ from the Materials Project"]}, "opposite_growth": {"chemical_potentials_from_elements_at_0_K_eV": {"B": -2.45}, "in_equilibrium_with": ["the phases into which the crystal would decompose, in its place", "elemental Ge", "solid GeO₂ from the Materials Project", "solid Ca₂B₆O₁₁ from the Materials Project", "solid Ca₁₀Ge₁₆B₆O₅₁ from the Materials Project"], "adds_to_formation_energy_eV": 2.44}, "unpaired_electrons": {"+2": 1, "+1": 0, "-1": 2, "-2": 1, "-3": 0}, "capture_of_a_carrier": {"charge_before": 1, "captures": "electron", "zero_phonon_line_eV": 3.48, "relaxation_energy_eV": null, "mean_phonon_energy_meV": null, "huang_rhys_factor": null, "classical_barrier_to_nonradiative_capture_eV": null, "emission_peak_if_radiative_eV": null, "emission_width_at_300_K_eV": null}}, "structure": {"cell": {"a": 4.708, "c": 15.637}, "sites": [["Ca", "3a", 0, 0, 0], ["Ge", "3b", 0, 0, 0.5], ["B", "6c", 0, 0, 0.2335], ["O", "18f", 0.0207, 0.4013, 0.9042]], "relaxed_in": "r²SCAN", "starting_structure": "a calculated one, made by putting other elements into a structure from the Materials Project or the Crystallography Open Database and relaxing it with the learned potential PET-OMat"}, "ground_state": {"method": "r²SCAN", "program": "our DFT code", "energy_above_hull_meV_per_atom": 6, "magnetic_order": "none"}, "notes_on_the_results": {"notes": ["Aligned by the mean electrostatic potential, HSE06's valence-band top lies 0.87 eV below r²SCAN's, and its conduction-band bottom 0.34 eV above r²SCAN's, whose gap is 5.49 eV with the supercell's settings. Unless it is said below, a deep level stays put while those edges move, so its depth changes by that edge's shift.", "The level (+1/−1) takes more than one electron at once (negative U), and there the charge 0 lies 0.28 eV higher.", "At a charge of −3, its 3 nearest O (at first 1.38 Å away) move about 0.3 Å outwards. At a charge of −2, with one unpaired electron and 86% of the atoms' spin on two O, its 3 nearest O (at first 1.38 Å away) move about 0.2 Å outwards. At a charge of −1, with two unpaired electrons and 87% of the atoms' spin on three O, its 3 nearest O (at first 1.38 Å away) move about 0.1 Å outwards. At a charge of +1, one O atom nearby moves 1.3 Å, into the empty site, and then has 2 O at 1.43 to 1.47 Å. At a charge of +2, with one unpaired electron and 91% of the atoms' spin on three O, one O atom nearby moves 1.3 Å, into the empty site, and then has 2 O at 1.34 to 1.37 Å.", "These energies put the crystal 6 meV per atom above its competing phases of other formulas, which is within the functional's error, so it is taken as level with them, which narrows the chemical potentials' range or fixes them.", "Where a closed shell's last filled and first empty orbitals lay close in energy and were at least partly localised, our DFT code relaxed it in r²SCAN both without spin and as a triplet. For the charge of +3, where they lay 0.11 eV apart, the triplet puts a hole into the valence band, and so isn't counted as a state of the defect; its total energy is 0.08 eV lower than the closed shell's. With the true, wider gap the defect might hold such a triplet, so the spin at +3 is unsure in r²SCAN. No state with opposed spins and no net moment was sought.", "At a charge of +1 the defect can capture an electron from the conduction-band bottom, which frees 3.48 eV. The energy that the atoms then give to phonons is uncertain, since before they move the captured carrier may lie partly in a band, so it isn't given, and nor is what follows from it. Any error in HSE06's gap passes into these energies. This capture is at the level (+1/0), 3.22 eV above the valence-band top and 3.48 eV below the conduction-band bottom. That isn't among the levels above, since the state at a charge of 0 seems to miss being stable by 0.28 eV (which isn't settled) where it comes nearest. In that state, with one unpaired electron and 85% of the atoms' spin on two O, its 3 nearest O (at first 1.38 Å away) move by up to 0.2 Å outwards and 0.6 Å inwards, and two O have formed a bond of 1.45 Å. The electron is taken from its band's edge, though by this method it first traps itself in this crystal, by 0.91 eV, which would lower the zero-phonon line by as much.", "This method gives each carrier all of its band edge's move from r²SCAN to HSE06, or none of it, though a carrier may really take a part. Carriers that several atoms near the defect share are given none, which may leave the calculated state too low at a charge of +3, +2 and −1. So the energy at a charge of +3 turns on that, and isn't settled.", "These numbers aren't settled, and are only for information. With the Fermi level at the valence-band top, the formation energy came out at 0.88 eV at a charge of +3.", "O₂ is taken as no richer than at 1000 K and 1 bar, and all else is at 0 K. With the Fermi level less than 1.58 eV below the conduction-band bottom its energy is below zero, so it would form until it had pushed the Fermi level back.", "The size correction reaches 2.2 eV, so the energy at a charge of −3 is less sure. Each charge's spin was chosen at a k-point that splits degenerate levels, and in PBEsol unless another came close there or a triplet was run as above, so a higher one may be the true one. Only the nearest neighbours are listed, so longer bonds may be left out. HSE06 often makes so wide a gap too narrow, by a few tenths of an eV or, in the widest, by over 2 eV, so levels may lie further from one edge or both than is given, and one just inside the true gap may be missed. The edges' error also passes into the formation energies of charged states, and of those with a shallow or localised carrier."], "on_the_method": {"known_error": "This sort of defect wasn't checked systematically, but donors' levels deeper than 0.1 eV were 0.4 eV from measured ones on average, and anion vacancies' 0.6 eV; formation energies were 0.5 eV off for Schottky and Frenkel pairs, nearly all in halides, and a like calculation of neutral oxygen vacancies was 0.8 eV off."}}, "run_times": {"this_property": ["Our DFT code, r²SCAN single point (10 atoms, 100 k-points): 3 s on 4 vCPUs (Intel Xeon 6975P-C).", "Our DFT code, HSE06 single point with band energies (10 atoms, 4×4×4 k-mesh, bands at 1 k-point): 20 s on 16 vCPUs (Intel Xeon).", "Our DFT code, r²SCAN single point with band energies (10 atoms, 196 k-points, bands at 4 k-points): 4 s on 4 vCPUs (AMD EPYC).", "Our DFT code, r²SCAN DFPT Γ-point phonons, permittivity and Born charges with their ground state (10 atoms, 100 k-points, further k-points of its own for the field's response): 17 s on 4 vCPUs (Intel Xeon 6975P-C).", "pydefect, finite-size charge corrections, 41 runs: 2 to 4 s each on 4 vCPUs, summing to 1.7 min.", "Our DFT code, r²SCAN relaxation of a supercell's atoms, to compare its spins, 2 runs (109 atoms, 1 k-point): 3.2 min (5 steps) and 11 min (spin-polarised, 7 steps) on 4 vCPUs (Intel Xeon).", "Its runs, timed or not, include those on the perfect crystal, and any on an element, but not those behind its hull of competing phases."]}}